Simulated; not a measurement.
{"formula": "C15H20ClNO3", "space_group": "P-1", "property": "spin–orbit splittings at the band edges", "method": {"name": "r²SCAN with spin–orbit coupling", "program": "dft", "known_error": "In our tests on 11 semiconductors with no atom heavier than tellurium, r²SCAN's split-off energies were typically 5% under the measured ones (in Carrier and Wei, arXiv:cond-mat/0403409), while its gaps are usually too narrow, and its spin splittings have had only one test against measurement (Sakano et al., arXiv:1205.3005)."}, "notes": ["The bands, and so the gap, were made self-consistent with spin–orbit coupling, with no atom moved.", "The crystal has an inversion, which with time reversal keeps every level twofold, so no band's spins are split.", "Coordinates of k are in the reciprocal axes of the conventional cell.", "The remaining notes are on the crystal's structure and ground state.", "In a crystal of molecules, the gap in r²SCAN+rVV10 was typically 35 to 45% narrower than by G₀W₀ in our tests."], "caution": "The crystal's structure or ground state is in some doubt; see the notes after the results.", "structure": {"cell": {"a": 7.61, "b": 8.373, "c": 11.509, "alpha": 95.5, "beta": 104.78, "gamma": 105.04}, "sites": [["C", "2i", 0.0136, 0.2415, 0.3526], ["C", "2i", 0.0253, 0.2172, 0.1291], ["C", "2i", 0.061, 0.8346, 0.77], ["C", "2i", 0.0732, 0.8271, 0.5623], ["C", "2i", 0.1872, 0.3922, 0.4048], ["C", "2i", 0.224, 0.9743, 0.8042], ["C", "2i", 0.2313, 0.9674, 0.5954], ["C", "2i", 0.2335, 0.224, 0.1603], ["C", "2i", 0.2531, 0.9545, 0.3936], ["C", "2i", 0.3106, 0.0402, 0.7199], ["C", "2i", 0.2835, 0.4685, 0.3145], ["C", "2i", 0.3019, 0.5136, 0.7173], ["C", "2i", 0.3147, 0.5431, 0.8508], ["C", "2i", 0.4353, 0.7697, 0.1249], ["C", "2i", 0.4535, 0.6538, 0.6919], ["H", "2i", 0.0106, 0.7698, 0.467], ["H", "2i", 0.0483, 0.8761, 0.9537], ["H", "2i", 0.0098, 0.3383, 0.1075], ["H", "2i", 0.1039, 0.9447, 0.3516], ["H", "2i", 0.1482, 0.491, 0.4533], ["H", "2i", 0.1622, 0.5154, 0.6629], ["H", "2i", 0.187, 0.5149, 0.2483], ["H", "2i", 0.2735, 0.8298, 0.3896], ["H", "2i", 0.2802, 0.0321, 0.8995], ["H", "2i", 0.2906, 0.356, 0.4746], ["H", "2i", 0.2906, 0.662, 0.8776], ["H", "2i", 0.3414, 1.028, 0.3453], ["H", "2i", 0.3191, 0.3906, 0.6915], ["H", "2i", 0.3123, 0.664, 0.1186], ["H", "2i", 0.405, 0.5777, 0.3613], ["H", "2i", 0.3888, 0.8698, 0.0836], ["H", "2i", 0.4521, 0.541, 0.9078], ["H", "2i", 0.4315, 0.6453, 0.5935], ["H", "2i", 0.4427, 0.7754, 0.727], ["H", "2i", 0.4713, 0.2708, 0.9215], ["O", "2i", 0.289, 0.1194, 0.1089], ["O", "2i", 0.3182, 0.0409, 0.5168], ["O", "2i", 0.47, 0.1732, 0.7482], ["N", "2i", 0.3535, 0.3501, 0.2515], ["Cl", "2i", 0.1371, 0.3813, 0.8862]], "relaxed_in": "r²SCAN+rVV10", "starting_structure": "a measured one from the Crystallography Open Database"}, "values": {"r²SCAN_gap_without_the_coupling_eV": 3.86, "r²SCAN_gap_with_the_coupling_eV": 3.86, "valence_top_at": "zone-boundary point k = (0.5, 0, −0.5)", "conduction_bottom_at": "zone-boundary point k = (0, 0.5, 0)", "valence_spin_splitting_meV": 0, "valence_spin_splitting_coefficient_α_eV_Å": 0, "conduction_spin_splitting_meV": 0, "conduction_spin_splitting_coefficient_α_eV_Å": 0}, "ground_state": {"method": "r²SCAN+rVV10", "program": "dft", "energy_above_hull_meV_per_atom": 199, "magnetic_order": "none"}, "notes_on_the_results": {"notes": ["Without the coupling, neither edge is a threefold level that lies clear of the other bands, so no split-off energy is given.", "The remaining notes are on the crystal's structure and ground state.", "Its volume ends 9% smaller and its cell's a ends 6% shorter than in the measured structure from which it began. The calculation leaves out thermal and zero-point expansion."]}, "run_times": {"this_property": ["r²SCAN single point, 2 runs (80 atoms): 12 s (60 k-points) and 16 s (18 k-points) on 16 vCPUs.", "r²SCAN single point with band energies, 3 runs (80 atoms, 18 k-points): from 7 s (bands at 15 k-points) to 59 s (bands at 67 k-points) on 16 vCPUs, summing to 84 s.", "r²SCAN+SOC single point with band energies (80 atoms, 18 k-points, with a search for the band edges over many further k-points): 63 s on 16 vCPUs (Intel Xeon).", "Together these used 47 vCPU-minutes."]}}